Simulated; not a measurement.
{"formula": "Y2MnCo2", "space_group": "Immm", "property": "relaxed structure and formation energy", "method": {"name": "r²SCAN", "program": "dft", "known_error": "On magnetic metals in our tests, it missed measured formation enthalpies by 0.08 eV per atom and volumes by 2% on average. Its competing phases and elements may have used any of our builds. Put on one zero, their energies agreed within 0.13 meV per atom in nine of ten, but about one magnetic run in fifty ended in another state."}, "notes": ["A learned potential took the relaxation's first steps, and DFT finished it. No distortion of lower symmetry was looked for, except any that an order of spins or orbitals brings, so the crystal may be unstable against one.", "The hull is built from a list of measured and predicted phases of these elements, in the same method. Most of those were relaxed by a learned potential and then loosely by DFT, which in a few left the potential's cell as it was.", "In our tests the cohesive energies of 22 transition metals missed by 0.4 eV per atom on average, and a compound carries its elements' errors in proportion.", "The states at the Fermi level are averaged over about 0.1 eV.", "The formation energy is relative to hcp Y (ferromagnetic in r²SCAN, unlike the real metal; the moments lower that metal by about 40 meV per Y atom), antiferromagnetic δ-Mn (lower in r²SCAN than its usual form) and ferromagnetic fcc Co (lower in r²SCAN than its usual form).", "Our list of phases has no other structure of this formula, so none was compared.", "r²SCAN puts the magnetic metals Cr, Fe and Co too low in energy beside many of their compounds, so one that has been made can seem unstable, most of all where that element is among its competing phases. In our tests, the formation energies of CoSb, Co₂P, Zr₂Co, HfCo₂, FeGe, FeSi and Cr₃Si lay about 0.1 to 0.2 eV per atom above measured ones, but those of Pt's alloys with Cr or Fe (CrPt₃, FePt, FePt₃ and Fe₃Pt) lay about as far below.", "r²SCAN can give a metal moments that are too large, or that the real one lacks, and can choose the wrong order."], "structure": {"cell": {"a": 4.026, "b": 5.46, "c": 8.566}, "sites": [["Y", "4i", 0, 0, 0.2945], ["Mn", "2b", 0, 0.5, 0.5], ["Co", "4g", 0, 0.2894, 0]], "relaxed_in": "r²SCAN", "before_relaxation": {"source": "a calculated one from the Alexandria database", "space_group": "Immm", "cell": {"a": 3.985, "b": 5.379, "c": 8.49}, "sites": [["Y", "4i", 0, 0, 0.2985], ["Mn", "2b", 0, 0.5, 0.5], ["Co", "4g", 0, 0.2645, 0]]}}, "values": {"formation_energy_eV_per_atom": -0.081, "energy_above_hull_meV_per_atom": 57, "cohesive_energy_eV_per_atom": 4.27, "band_gap_eV": 0.0, "states_at_fermi_level_per_eV_per_atom": 0.5, "unenhanced_sommerfeld_coefficient_mJ_per_K2_per_mol_of_atoms": 1.18, "density_g_per_cm3": 6.18, "volume_Å3_per_atom": 18.83, "magnetic_order": "antiferromagnetic", "kind_of_order_is_decided_in_this_method": true, "net_moment_μB_per_formula_unit": 0.0, "dimensions_of_bonding": 3, "is_polar": false, "nearest_neighbours_Å": {"Co–Co": 2.3, "Mn–Co": 2.56, "Y–Co": 2.91}, "neighbours": {"Y": "6 Co (4 at 2.91 and 2 at 2.98 Å), 4 Mn (2 at 3.23 and 2 at 3.25 Å) and 5 Y (4 at 3.48 and 1 at 3.52 Å)", "Mn": "4 Co at 2.56 Å and 8 Y (4 at 3.23 and 4 at 3.25 Å) [icosahedron]", "Co": "1 Co at 2.30 Å, 2 Mn at 2.56 Å and 6 Y (4 at 2.91 and 2 at 2.98 Å)"}, "lowest_mixture_of_other_formulas": [{"formula": "YCo", "space_group": "R-3m", "share_of_atoms": 0.6, "formation_energy_eV_per_atom": -0.116, "structure_is_from": "the Materials Project"}, {"formula": "Mn2Co", "space_group": "I4/mmm", "share_of_atoms": 0.3, "formation_energy_eV_per_atom": -0.227, "structure_is_from": "our own calculations"}, {"formula": "Y", "share_of_atoms": 0.1}], "energy_above_that_mixture_meV_per_atom": 57}, "notes_on_the_results": {"notes": ["The relaxed crystal is itself among the listed phases, one from Alexandria."]}, "run_times": {"relaxation_and_ground_state": ["The learned potential PET-OMat, first guess at the structure, which DFT may not use (5 atoms): 8 s on 4 vCPUs (Intel Xeon).", "r²SCAN single point, 10 runs (spin-polarised): from 8 s (5 atoms, 128 k-points) to 85 s (10 atoms, 288 k-points, light settings) on 4 vCPUs, summing to 5.1 min.", "r²SCAN relaxation, 2 runs (spin-polarised, 6 steps): 39 s (5 atoms, 576 k-points) and 86 s (10 atoms, 210 k-points) on 4 vCPUs (Intel Xeon).", "r²SCAN relaxation, 2 runs (10 atoms, spin-polarised): 21 s (192 k-points, 6 steps) and 25 s (245 k-points, 7 steps) on 16 vCPUs (AMD EPYC).", "r²SCAN single point, 2 runs (5 atoms, 576 k-points, spin-polarised, light settings): 59 s to 3.2 min each on 4 vCPUs.", "r²SCAN single point, 2 runs (10 atoms, 288 k-points, spin-polarised, light settings): 65 s to 8.1 min each on 16 vCPUs.", "r²SCAN single point with band energies (10 atoms, 540 k-points, bands at 225 k-points, spin-polarised): 49 s on 4 vCPUs (Intel Xeon 6975P-C).", "Together these used 3.5 vCPU-hours."]}}